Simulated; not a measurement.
{"formula": "CuInS2", "space_group": "P-4m2", "property": "piezoelectric response", "method": {"name": "r²SCAN, from the Berry phases and stresses of strained cells, the Born charges and the vibrations at Γ, at 0 K", "program": "dft", "known_error": "In our tests of r²SCAN on three crystals like wurtzite, d₃₃ was 2 to 20% from the measured one, and a soft crystal's coefficients, or those whose electrons' and atoms' parts largely cancel, can be much further off."}, "notes": ["The coefficients are the independent ones of one domain, in Voigt's notation, with x along a and y in the plane of a and b. e is for a held strain, and d for a free crystal.", "The remaining notes are on the crystal's structure and ground state.", "r²SCAN puts Cu's and Ag's filled d levels too high, so such a compound's gap is typically 0.6 to 1.1 eV too narrow, and can close."], "structure": {"cell": {"a": 3.932, "c": 5.489}, "sites": [["Cu", "1a", 0, 0, 0], ["In", "1c", 0.5, 0.5, 0.5], ["S", "2g", 0, 0.5, 0.222]], "relaxed_in": "r²SCAN", "starting_structure": "a calculated one from the Open Quantum Materials Database"}, "values": {"largest_longitudinal_e_C_per_m2": 0.32, "largest_longitudinal_d_pC_per_N": 4.2, "largest_shear_d_pC_per_N": 9.2, "size_of_hydrostatic_d_pC_per_N": 0.0, "largest_longitudinal_g_mV_m_per_N": 38.5, "largest_thickness_coupling_k2_percent": 0.7, "largest_shear_thickness_coupling_k2_percent": 2.7, "largest_clamped_film_e31f_C_per_m2": 0.34, "largest_harvesting_figure_GPa": 1.0, "e_C_per_m2": {"e15": -0.34, "e31": -0.15}, "d_pC_per_N": {"d15": -9.2, "d31": -1.8}, "elastic_constants_GPa": {"C11": 124, "C12": 38.7, "C13": 62.6, "C33": 94.5, "C44": 36.5, "C66": 15.2}}, "ground_state": {"method": "r²SCAN", "program": "dft", "energy_above_hull_meV_per_atom": 0, "magnetic_order": "none"}, "notes_on_the_results": {"notes": ["The longitudinal e is largest in size along (x, y, z) = (0.82, 0.00, 0.58), at −0.32 C/m². Of that, +0.72 comes from the electrons with the atoms held, and −1.04 from the atoms' shifts.", "A plate's most nearly longitudinal thickness vibration has a coupling k² of up to 0.7%, with the plate's normal along (x, y, z) = (0.81, 0.00, 0.59). Along it, the static permittivity with the cell held is 12.1, and the stiffness against stretching is 126 GPa. A shear thickness vibration's k² is up to 2.7%, with the normal along a.", "In a film that its substrate holds in the plane, the transverse coefficient e₃₁,f, which is the charge on its faces for a stretch in the plane, is up to 0.34 C/m² in size, with the film's normal along (x, y, z) = (0.79, 0.00, 0.61). The harvesting figure e₃₁,f²/ε is up to 1.0 GPa, with the normal along (x, y, z) = (0.79, 0.00, 0.61), where the film's relative permittivity is 12.2.", "In size, the largest longitudinal d is 4.2 pC/N, along (x, y, z) = (0.82, 0.00, 0.58). The largest voltage coefficient g of a plate with electrodes on its faces, which is d over the free crystal's permittivity, both along its normal, is 38.5 mV m/N, along (x, y, z) = (0.81, 0.00, 0.59). The largest shear coefficient of any cut is 9.2 pC/N in size, with the field along a, and the shear in a plane that contains the field. The crystal isn't polar, so an equal pressure on all sides gives no polarisation."]}, "run_times": {"this_property": ["r²SCAN DFPT Γ-point phonons, permittivity and Born charges with their ground state (4 atoms, 490 k-points, 3,072-point k-mesh for the field's response in a reduced basis): 2.0 min on 16 vCPUs (AMD EPYC).", "r²SCAN single point with Berry-phase polarisation, 5 runs (4 atoms, 1,296 k-points): 45 to 97 s each on 4 vCPUs (Intel Xeon), summing to 5.7 min.", "Together these used 55 vCPU-minutes."]}}